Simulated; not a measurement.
{"formula": "BeBr2", "space_group": "Ibam", "property": "refractive index and optical absorption", "method": {"name": "r²SCAN+rVV10 by independent particles, moved to HSE06's gap, without excitons, local fields, phonons or spin–orbit coupling", "program": "dft", "known_error": "In our tests on 54 crystals with direct gaps over 1.2 eV, it missed the refractive index measured below the gap by 3% on average, while Abbe numbers were about a quarter too high, and absorption near the edge was often only half the measured."}, "notes": ["Local fields would lower the index and the absorption most for light polarised perpendicular to its chains.", "The onsets rest on HSE06's gap, which is too narrow in such halides, and leave out excitons, which lower a real edge and so take back part of that error. In our tests on five, that gap lay from 1.5 eV under the measured edge of absorption to 0.3 above it.", "The remaining notes are on the crystal's structure and ground state.", "The gap of a halide in r²SCAN+rVV10 is typically 25 to 35% too narrow, by our tests."], "caution": "The crystal's structure or ground state is in some doubt; see the notes after the results.", "values": {"refractive_index_at_long_wavelengths": 1.79, "electronic_permittivity": 3.2, "refractive_index_at_589_nm": 1.81, "refractive_index_at_589_nm_by_polarisation": {"along a": 1.79, "along b": 1.8, "along c": 1.85}, "birefringence_at_long_wavelengths": 0.056, "birefringence_at_589_nm": 0.059, "abbe_number": 43, "onset_of_direct_absorption_at_1_per_μm_eV": 6.81, "onset_above_band_gap_eV": 0.26, "onset_of_direct_absorption_at_10_per_μm_eV": 7.22, "direct_absorption_at_589_nm_per_μm": 0, "efficiency_of_an_ideal_solar_cell_0.5_μm_thick_by_direct_absorption_percent": 0.0}, "structure": {"cell": {"a": 5.492, "b": 10.362, "c": 5.52}, "sites": [["Be", "4a", 0, 0, 0.25], ["Br", "8j", 0.2185, 0.1162, 0]], "relaxed_in": "r²SCAN+rVV10", "starting_structure": "a measured one from the Crystallography Open Database"}, "ground_state": {"method": "r²SCAN+rVV10", "program": "dft", "energy_above_hull_meV_per_atom": 0, "magnetic_order": "none"}, "notes_on_the_results": {"notes": ["Every transition is moved up by 0.66 eV, which makes the least direct gap 6.66 eV, as in HSE06. The band gap in HSE06 is 6.54 eV, and without phonons nothing is absorbed between the two.", "The transition across r²SCAN+rVV10's least direct gap, at Γ, is forbidden or nearly so: its Kane energy 2|p|²/m is under 0.01 eV. The first transition at that point whose mean Kane energy is 1 eV or more lies 0.13 eV higher.", "Some polarisation reaches 1 per μm at 6.79 eV, and at 7.12 eV all of them do, a spread of 0.33 eV. By axis, it is first reached at 6.80 eV along a, 6.79 eV along b and 7.12 eV along c.", "Up to 14 eV, the mean ε₂, smoothed, has a peak of 8.6 at 9.6 eV.", "The remaining notes are on the crystal's structure and ground state.", "Learned potentials relaxed some other structures of this formula and put them higher, and DFT didn't calculate them, so one may still be lower."]}, "run_times": {"this_property": ["HSE06 single point with band energies (6 atoms, 32 k-points, bands at 6 k-points): 9 s on 16 vCPUs (AMD EPYC).", "r²SCAN+rVV10 single point with independent-particle optics, 2 runs (6 atoms, 5×5×5 k-mesh): 11 s (1 k-point for the optics, 19 empty bands) and 55 s (32 empty bands) on 4 vCPUs (AMD EPYC).", "Together these used 6.8 vCPU-minutes."]}}